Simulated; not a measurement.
{"film": "amorphous In–Ga–Zn oxide (In:Ga:Zn = 10:1:1)", "defect": "an oxygen vacancy", "method": "Plane-wave PAW DFT in VASP 6.6.1, with the potentials In_d, Ga_d_GW, Zn, O and H, at 450 eV, in a periodic amorphous cell of about 72 metal atoms, made self-consistent at the one k-point (¼, ¼, ¼). Each run begins with a rough one in PBEsol, which in a charged cell gives a BRMIX warning, as it starts from neutral atoms. Every run is a single point at a structure that r²SCAN relaxed in our DFT code, in a cell that a learned potential had quenched. A defect's structure is a minimum from a search about one site. It needn't be the lowest there, nor its charge the stable one. The cell has one defect for about 100 O, and a uniform background cancels any charge. Its O are matched to the perfect film's by the least movement, which also names any vacant site, and a distance from the defect is from the nearest of that site and its H. The O K edge is the absorption of X-rays by one O's 1s electron, in the dipole approximation, as the mean of three polarisations. The cell is made self-consistent, without spin, with a whole 1s electron or half of one taken from that O and from the cell, in the meta-GGA r²SCAN or LAK. With that density held, the empty levels are found at four special k-points. A line's energy is its level, plus the cost in total energy of the whole hole in the same functional, plus one constant for each method, which puts crystalline ZnO's highest peak at 537.6 eV, the median of seven published spectra, which span 1.1 eV. Lines are Gaussians, 1 eV wide at half height, and there are no vibrations or excitations of a second electron. Everything is for 528 to 548 eV. The edge is where the cross-section first reaches 0.25 Mb, the mean energy is weighted by it, and a peak is a maximum that stands out by 3% of the highest. An initial-state shift is the depth of r²SCAN's 1s level with no hole, less the mean in the perfect cell. For that, the levels of the half of the atoms that lie furthest from the defect are aligned with the perfect cell's. The O is the hydroxyl's, or at a vacancy the one within 4 Å whose level the vacancy changes most, up or down. It's compared with the O at the same site of the perfect film. A film's spectrum would be the mean over all its O. The initial-state shifts aren't corrected for the charged defect's periodic images or background. In, Ga and Zn count as bonded to O within 2.65, 2.35 and 2.5 Å, and to H within 2.45, 2.2 and 2.25, and H to O within 1.3.", "film's_making": "The film is modelled by 7 cubic, periodic and stoichiometric cells of 177 atoms, with no surface and no hydrogen of their own. A learned potential cooled each from a melt, at 30 K/ps from 1,900 to 700 K, at no pressure. Most compositions were cooled more slowly, but those like this one then tend to crystallise. 1 more of this film's cells was dropped for beginning to crystallise. r²SCAN relaxed the cells to zero pressure, though a cube keeps a shear stress of about 1 GPa, and aged them: it put a vacancy (neutral, and +2) or a proton at each O, or a hydride beside each metal atom, relaxed, undid that and relaxed again, and kept any form that was over 0.04 eV lower with no O–O or metal–metal bond. A wider search can still find lower ones. A sputtered or ALD film isn't made so, and its structure may differ.", "known_errors": "At three sites in r²SCAN with a whole hole, a 3×3×3 mesh in place of the four k-points changed the cross-section by 1% on average, and moved the edge and peaks by at most 0.1 eV, though a faint peak can come or go. No larger cell was tried, and no second code has repeated a spectrum.", "lab_check": "Six measured peaks of crystalline β-Ga₂O₃, In₂O₃ and Mg(OH)₂ were compared with our nearest ones. On the scale that we had fixed beforehand, from the highest peaks of ZnO and MgO, r²SCAN's with a whole hole were 1.0 eV off on average, or 30% of the peaks' spacing, which misses our bar of 15%. That matched different peaks of MgO, so after seeing the spectra we set the scale here on ZnO alone. On it the miss is 0.5 eV (15%) with a whole hole in either functional, which is no fresh test. Half a hole does as well on the oxides, but gives no separate first peak in the hydroxide. The heights weren't checked, and we found no measured spectrum of a film like these or of a defect.", "series": "O K edges: oxygen vacancies in amorphous In–Ga–Zn oxide (In:Ga:Zn = 10:1:1)", "cell": {"name": "cell 6, site 79, from a later search", "atoms_with_no_defect": "In60 Ga6 Zn6 O105", "side_Å": 13.31, "film's_density_g/cm³": 6.57}, "charge": "+2", "metals_about_the_vacant_site_in_the_perfect_film": "In2Ga", "atoms_within_4_Å_of_the_defect_or_described_below,_by_their_numbers_in_this_cell,_xyz_in_Å": "the vacant site: 0.00 0.00 0.00; Ga 63: 1.34 0.12 0.01; O 125: 0.30 0.06 1.53; O 165: 0.16 0.94 -1.43; In 51: -1.87 0.17 -1.47; In 39: -1.08 -1.51 1.71; O 82: -2.44 -0.27 0.61; O 89: 1.99 -1.29 -1.03; O 149: -0.84 -2.77 -0.14; Zn 71: 0.54 -2.37 -1.64; O 168: 2.64 1.44 -0.35; O 162: -0.59 -1.30 -2.76; O 135: 2.88 -0.54 1.41; In 20: 1.25 2.84 -1.05; In 55: 1.58 -0.17 3.21; O 87: -2.93 1.89 -0.86; In 1: -2.87 1.70 1.34; O 154: -0.50 3.57 -0.22; In 37: 0.26 0.41 -3.72; O 148: 0.50 -2.86 2.51; O 136: 1.46 2.84 2.15; O 151: -3.12 -1.54 -1.91", "about_this_form": ["The perfect film here is a lower form of the cell, to which the search for this defect led.", "The film doesn't go back once this defect is undone, so its changes include a lasting rearrangement."], "O": "atom 136", "is": "the most changed O within 4 Å", "neighbours_(and_how_many_O_each_metal_has)": "In at 2.01 Å (5 O), In at 2.08 Å (6 O)", "from_the_defect_Å": 3.85, "in_the_perfect_film": "Ga at 2.03 Å (5 O), In at 2.11 Å (6 O), In at 2.16 Å (6 O)", "moved_from_there_Å": 0.38, "initial-state_shift_in_r²SCAN_eV": -0.86, "of_which_the_change_from_the_perfect_film_eV": -0.74, "absorption_in_the_perfect_film": {"cross-section_in_Mb_at_every_0.5_eV_from_528_eV": {"r²SCAN, whole hole": "0.00 0.00 0.00 0.00 0.02 0.06 0.15 0.32 0.57 0.84 1.13 1.17 0.97 0.76 0.54 0.48 0.58 0.67 0.61 0.50 0.46 0.46 0.46 0.48 0.50 0.45 0.43 0.47 0.51 0.51 0.46 0.40 0.34 0.35 0.38 0.42 0.45 0.45 0.43 0.40 0.38", "r²SCAN, half a hole": "0.00 0.00 0.00 0.02 0.05 0.10 0.20 0.35 0.55 0.85 1.13 1.18 1.14 0.97 0.71 0.67 0.79 0.82 0.72 0.65 0.60 0.55 0.55 0.61 0.59 0.53 0.53 0.55 0.59 0.60 0.55 0.45 0.40 0.41 0.44 0.48 0.51 0.51 0.48 0.45 0.43", "LAK, whole hole": "0.00 0.00 0.00 0.00 0.02 0.07 0.16 0.34 0.58 0.84 1.11 1.15 0.96 0.75 0.54 0.47 0.55 0.61 0.56 0.47 0.45 0.44 0.44 0.46 0.48 0.44 0.43 0.47 0.51 0.50 0.45 0.39 0.34 0.35 0.38 0.42 0.45 0.44 0.41 0.38 0.36"}, "peaks_in_eV_(and_Mb)": {"r²SCAN, whole hole": "533.3 (1.20), 536.6 (0.67), 539.9 (0.51), 542.2 (0.52), 546.3 (0.46)", "r²SCAN, half a hole": "533.4 (1.18), 536.3 (0.83), 539.6 (0.61), 542.4 (0.61), 546.2 (0.51)", "LAK, whole hole": "533.3 (1.18), 536.5 (0.62), 539.9 (0.48), 542.1 (0.51), 546.2 (0.45)"}, "edge_eV": {"r²SCAN, whole hole": 531.32, "r²SCAN, half a hole": 531.19, "LAK, whole hole": 531.27}, "mean_energy_eV": {"r²SCAN, whole hole": 538.41, "r²SCAN, half a hole": 538.45, "LAK, whole hole": 538.38}}, "absorption_with_the_defect": {"cross-section_in_Mb_at_every_0.5_eV_from_528_eV": {"r²SCAN, whole hole": "0.00 0.00 0.03 0.09 0.20 0.35 0.51 0.62 0.72 0.96 0.99 0.70 0.52 0.60 0.69 0.62 0.53 0.46 0.45 0.48 0.46 0.42 0.38 0.33 0.31 0.33 0.37 0.39 0.37 0.35 0.38 0.40 0.43 0.52 0.57 0.53 0.47 0.44 0.44 0.46 0.46", "r²SCAN, half a hole": "0.00 0.02 0.05 0.11 0.20 0.34 0.52 0.64 0.80 1.06 1.12 0.90 0.76 0.83 0.82 0.76 0.69 0.64 0.62 0.60 0.57 0.52 0.44 0.39 0.40 0.42 0.44 0.43 0.39 0.40 0.40 0.41 0.50 0.60 0.60 0.55 0.52 0.51 0.53 0.52 0.50", "LAK, whole hole": "0.00 0.01 0.03 0.11 0.23 0.37 0.50 0.58 0.70 0.95 0.97 0.71 0.57 0.63 0.66 0.57 0.49 0.43 0.43 0.46 0.45 0.41 0.37 0.33 0.30 0.33 0.38 0.40 0.37 0.35 0.38 0.40 0.44 0.52 0.55 0.50 0.44 0.42 0.43 0.44 0.44"}, "peaks_in_eV_(and_Mb)": {"r²SCAN, whole hole": "532.8 (1.03), 535.0 (0.69), 541.5 (0.39), 545.0 (0.57)", "r²SCAN, half a hole": "532.8 (1.14), 534.7 (0.84), 541.1 (0.44), 544.7 (0.61)", "LAK, whole hole": "532.8 (1.01), 534.8 (0.67), 537.6 (0.46), 541.4 (0.40), 544.9 (0.55)"}, "edge_eV": {"r²SCAN, whole hole": 530.18, "r²SCAN, half a hole": 530.2, "LAK, whole hole": 530.07}, "mean_energy_eV": {"r²SCAN, whole hole": 538.2, "r²SCAN, half a hole": 538.11, "LAK, whole hole": 538.15}}, "change_from_the_perfect_film_eV": {"edge": {"r²SCAN, whole hole": -1.14, "r²SCAN, half a hole": -0.99, "LAK, whole hole": -1.2}, "mean energy": {"r²SCAN, whole hole": -0.21, "r²SCAN, half a hole": -0.34, "LAK, whole hole": -0.23}}, "run_times": ["r²SCAN ground state, with core levels and field gradients, in VASP, 2 runs (176 to 177 atoms): 460 to 761 s each on 16 vCPUs (AMD EPYC).", "r²SCAN single point with a core hole, and its absorption at that density, in VASP, 2 runs (176 to 177 atoms): 1,576 to 3,233 s each on 16 vCPUs (AMD EPYC).", "r²SCAN single point with half a core hole, and its absorption at that density, in VASP, 2 runs (176 to 177 atoms): 1,583 to 2,528 s each on 16 vCPUs (AMD EPYC, Intel Xeon).", "LAK single point with a core hole, and its absorption at that density, in VASP, 2 runs (176 to 177 atoms): 2,513 to 4,480 s each on 16 vCPUs (AMD EPYC).", "LAK ground state, with core levels and field gradients, in VASP, 2 runs (176 to 177 atoms): 1,097 to 1,339 s each on 16 vCPUs (AMD EPYC)."]}